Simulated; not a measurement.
{"formula": "SrAuZn11", "space_group": "C2/m", "property": "Bader charges", "method": {"name": "r²SCAN, with Bader's analysis of the density", "program": "our DFT code", "known_error": "In our tests on over 100 crystals, our DFT code's and VASP's mean charges of an element differed by 0.01 e in the median, and by about 0.3 e at most, in perchlorates, where our DFT code's match a calculation with all the electrons."}, "notes": ["Sites are numbered by element in the order of the structure's list, and are given only where an element's atoms differ by 0.05 e or more.", "A Bader charge is not an oxidation state: in a salt it's usually smaller, and in an alloy it also counts how the atoms share the space.", "Our own script averages the atoms' charges, and gives any maximum of the density on a bond between two like atoms of a non-metal or metalloid to those atoms.", "Electrons between the atoms, as in an electride, count as an atom's unless the density has a maximum there.", "The values leave out spin–orbit coupling."], "structure": {"cell": {"a": 5.18, "b": 12.885, "c": 6.846, "beta": 112.26}, "sites": [["Sr", "2a", 0, 0, 0], ["Au", "2c", 0, 0, 0.5], ["Zn", "2d", 0, 0.5, 0.5], ["Zn", "4e", 0.25, 0.25, 0], ["Zn", "8j", 0.1103, 0.3822, 0.2273], ["Zn", "8j", 0.1896, 0.1796, 0.3569]], "relaxed_in": "r²SCAN", "starting_structure": "a calculated one from the Alexandria database"}, "values": {"mean_charges_e": {"Sr": 1.32, "Au": -1.02, "Zn": -0.03}, "charges_of_unlike_sites_e": {"Zn1": 0.09, "Zn2": -0.14, "Zn3": -0.05, "Zn4": 0.03}, "mean_basin_volumes_Å3": {"Sr": 18.1, "Au": 22.3, "Zn": 15.6}}, "ground_state": {"method": "r²SCAN", "program": "our DFT code", "energy_above_hull_meV_per_atom": 86, "magnetic_order": "none"}, "run_times": {"this_property": ["Our DFT code, r²SCAN single point with Bader charges (13 atoms, 450 k-points): 13 s on 16 vCPUs (AMD EPYC)."]}}